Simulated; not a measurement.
{"formula": "CsBaPTe4", "space_group": "P2_1/m", "property": "electric field gradients and quadrupole couplings", "method": {"name": "r²SCAN+rVV10", "program": "dft", "known_error": "In our tests on 74 crystals, 83 quadrupole couplings of various elements lay typically 10% from the measured ones, and within 25% four times in five, though small ones can be far off."}, "notes": ["The gradients are for atoms at rest. Vzz is the tensor's principal value of largest size. A coupling is the size of eQVzz/h, for the isotope's tabulated quadrupole moment Q (Stone, IAEA, INDC(NDS)-0833, 2021). A site's number counts its element's sites in the structure's order.", "Spin–orbit coupling is left out, which can move the gradients at and beside Te. In our tests it moved some heavy elements' by next to nothing, and Bi's in Bi₂Se₃ by over half."], "caution": "The crystal's structure or ground state is in some doubt; see the notes after the results.", "structure": {"cell": {"a": 7.277, "b": 7.689, "c": 10.594, "beta": 109.81}, "sites": [["Cs", "2e", 0.1875, 0.25, 0.4108], ["Ba", "2e", 0.2905, 0.25, 0.9637], ["P", "2e", 0.6749, 0.25, 0.7898], ["Te", "2e", 0.8418, 0.25, 0.0357], ["Te", "2e", 0.9008, 0.25, 0.6652], ["Te", "4f", 0.4649, -0.0083, 0.7394]], "relaxed_in": "r²SCAN+rVV10", "starting_structure": "a guess, made by putting other elements into a known structure and scaling its cell"}, "values": {"sites": {"Cs": {"Vzz_1e21_V_per_m2": -5.99, "asymmetry": 0.47, "isotope": "133Cs", "quadrupole_coupling_size_MHz": 0.497, "highest_NQR_line_MHz": 0.104}, "Ba": {"Vzz_1e21_V_per_m2": -6.37, "asymmetry": 0.12, "Vzz_axis": "at 19° to its shortest bond (to Te)", "isotope": "137Ba", "quadrupole_coupling_size_MHz": 36.4, "highest_NQR_line_MHz": 18.2}, "P": {"Vzz_1e21_V_per_m2": 0.98, "asymmetry": 0.03}, "Te1": {"Vzz_1e21_V_per_m2": 75.0, "asymmetry": 0.09}, "Te2": {"Vzz_1e21_V_per_m2": 81.0, "asymmetry": 0.05}, "Te3": {"Vzz_1e21_V_per_m2": 79.0, "asymmetry": 0.03}}}, "ground_state": {"method": "r²SCAN+rVV10", "program": "dft", "energy_above_hull_meV_per_atom": 60, "magnetic_order": "none"}, "notes_on_the_results": {"notes": ["The remaining notes are on the crystal's structure and ground state.", "In r²SCAN+rVV10, a gap as narrow as this crystal's is often half the real one, or less."]}, "run_times": {"this_property": ["r²SCAN+rVV10 single point with electric field gradients (14 atoms, 72 k-points): 16 s on 16 vCPUs (Intel Xeon)."]}}